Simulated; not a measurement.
{"formula": "VRuSb", "space_group": "F-43m", "property": "second-order optical susceptibility", "method": {"name": "r²SCAN perturbation theory to third order, for the electrons at low frequency with the ions held", "program": "The DFT code, with our own scripts for the figures over directions", "known_error": "In our tests on CdTe, ZnGeP₂, GaAs and ZnO, whose gaps in r²SCAN are under 1.5 eV, the largest entries were 1.2, 1.2, 1.35 and 3.2 times those measured with infrared light (ZnO's by Zu et al., arXiv:2304.14532), and a smaller entry was far rougher."}, "notes": ["The response has local fields but no excitons, and keeps r²SCAN's own gap, which is about 0.4 eV on its k-mesh, though a mesh can miss the band edges.", "d is half of χ⁽²⁾, in Voigt's notation with x, y and z along a, b and c. Symmetry, and Kleinman's at low frequency, gives the entries that aren't listed, and all change sign in the inverted crystal.", "A powder's d is Kurtz and Perry's root mean square over orientations, which ignores phase matching. The largest d is a size, without its sign.", "A direction in square brackets is a lattice vector's.", "The values leave out spin–orbit coupling."], "caution": "The crystal's structure or ground state is in some doubt; see the notes after the results.", "structure": {"cell": {"a": 6.007}, "sites": [["V", "4a", 0, 0, 0], ["Ru", "4c", 0.25, 0.25, 0.25], ["Sb", "4b", 0.5, 0.5, 0.5]], "relaxed_in": "r²SCAN", "starting_structure": "a calculated one from the Materials Project"}, "values": {"powder_d_pm_per_V": 45.0, "largest_d_with_pump_and_harmonic_polarised_alike_pm_per_V": 61.5, "light_polarised_for_that_d": "along [111]", "d_pm_per_V": {"d14": 53.3}, "refractive_index": 5.169, "miller_ratio_pm_per_V": 0.003}, "ground_state": {"method": "r²SCAN", "program": "dft", "energy_above_hull_meV_per_atom": 14, "magnetic_order": "none"}, "notes_on_the_results": {"notes": ["Miller's ratio is the powder's d over the cube of the mean linear susceptibility. The run bounds its own numerical error at 0.61 pm/V in an entry of d.", "The remaining notes are on the crystal's structure and ground state.", "In r²SCAN, a gap as narrow as this crystal's is often half the real one, or less."]}, "run_times": {"this_property": ["r²SCAN DFPT Raman tensors and χ⁽²⁾ with their ground state (3 atoms, 6×6×6 k-mesh, 8×8×8 k-mesh for the density and further k-points of its own for the field's response): 22 s on 16 vCPUs (AMD EPYC)."]}}